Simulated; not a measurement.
{"property": "how strain changes a hop's barrier", "host": "rutile GeO2", "formula": "GeO2", "defect": "Hf on a site of Ge paired with a vacancy of Ge", "symbol": "Hf_Ge–v_Ge", "method": "Plane-wave PAW DFT, in a supercell of 144 sites with one k-point away from Γ, Gaussian smearing of 0.01 eV and no symmetry, at 0 K and without vibrations, dispersion or spin–orbit coupling. The starts are the lowest form and the highest saddle of the lowest path for long-range travel that a search with elastic bands had found in r²SCAN, without strain and with an older build. That path keeps the vacancy within 5.2 Å of the guest. r²SCAN relaxed the atoms to 0.005 eV/Å without strain, and to 0.01 at each strain of the series. The saddle, to twice those forces, came from a minimum-mode search that tested its curvature and order once but not its ends, and was mostly followed by relaxations across that mode and our own Newton steps along it. HSE06 and PBEsol each moved the atoms again, without strain. Each method has its own lattice and elastic constants, and its cutoff's middle is 570 eV in r²SCAN, 510 eV in HSE06 and 510 eV in PBEsol. Each relaxed cell was searched for lower electronic states. A strained one starts from the unstrained structure and magnetic order, so another form may come lower under strain. Dipoles come from the stress less the perfect supercell's, averaged over the defect's own symmetry. Charged formation energies have Kumagai and Oba's correction, with r²SCAN's static permittivity and its slope in the strain. Their dipoles take the band edge's own slope, in place of the program's estimated offset. A barrier is a plain difference of energies.", "known_error": "This kind missed its check against measurements. The main methods missed five measured migration volumes, all small, by 93% of their mean size on average. Only one was in a host with a gap, germanium, where r²SCAN has the right sign but over twice the size. No saddle's anisotropy was checked. A migration volume can depend on the supercell's size, mostly in oxides and Ge. In r²SCAN a larger supercell changed 13 of 77 migration volumes by over 10% and 0.5 Å³, with a median of 19% among those. Ten of them were among the 32 in oxides, and two among the five in Ge.", "definitions": "Strain and stress are positive in tension. The conventional cell's a lies along x and its b in the plane of x and y, and tensors are listed as xx, yy, zz, yz, xz and xy. The elastic dipole is minus the formation energy's slope in the strain, with the atoms' chemical potentials fixed. The relaxation volume is that energy's slope in the pressure, where 1 Å³ is 6.24 meV/GPa. It's the crystal's change of volume at a fixed number of sites. An atom's listed neighbours are only its nearest, and may leave out bonds that are over about a tenth longer. So these volumes and the series leave out the new site that a vacancy's atom may take elsewhere, which its formation volume and enthalpy would include. A charged defect's values depend on where its electrons go, and have the Fermi level tied to the valence band's top unless they name the conduction band. Where a strain splits either edge, dipoles and slopes take its mean. The barrier is the saddle's energy over the lowest form's, which needn't lie beside it, and leaves out the defect's formation. The migration dipole is the saddle's less the mean over the lowest form's orientations, and a positive migration volume means that pressure raises the barrier. Under biaxial strain the crystal is a film on the named plane with a free face, and under uniaxial stress a bar along the named direction with free sides, both by linear elasticity. Slopes are for the printed orientation under each equivalent plane or direction. The series takes at each sign the one that lowers the energy most, as if the defect could turn, and does so for the form and the saddle separately, so it gives the easiest copy of this hop, which needn't be enough for long-range travel. The barrier's slopes hold only while a strain splits the lowest form's orientations by less than kT.", "notes": ["Another path's top lay within 0.15 eV of this saddle, and could come lower under strain.", "This charge needn't be the stable one at a given Fermi level.", "The series changes the barrier by more than the margin at which the search met another saddle on this path. No such rival was strained, so at the larger strains this needn't be the barrier to travel.", "Without strain, one such path runs only along one line, or any equivalent one, and the search found none as low that spreads further."], "host_crystal": {"space_group": "P4_2/mnm", "a_b_c_Å": {"r²SCAN": [4.412, 4.412, 2.87], "HSE06": [4.408, 4.408, 2.861], "PBEsol": [4.428, 4.428, 2.884]}, "volume_per_atom_Å3": {"r²SCAN": 9.31, "HSE06": 9.27, "PBEsol": 9.42}, "bulk_modulus_GPa": {"r²SCAN": 241, "HSE06": 244, "PBEsol": 220}, "elastic_constants_in_r²SCAN_GPa": {"C11": 324, "C12": 181, "C13": 177, "C33": 581, "C44": 157, "C66": 259}, "band_gap_eV": {"r²SCAN": 2.5, "HSE06": 3.85, "PBEsol": 1.58}, "gap_under_pressure_meV_per_GPa": {"r²SCAN": 51.4, "HSE06": 52.8, "PBEsol": 51.4}}, "lowest_form": {"charge": -4, "net_spin_μB": 0, "structure_in_r²SCAN": {"point_group_within_0.1_Å": "mm2", "in_words": "One Hf has 2 O at 1.88 Å and 4 O at 2.06 to 2.19 Å, and lies 0.33 Å from a site of Ge, which in the perfect crystal has 6 neighbours at a mean 1.89 Å. A site of Ge, which in the perfect crystal has 6 neighbours at a mean 1.89 Å, is empty, with 6 O at 1.98 to 2.01 Å from its middle.", "nearest_atoms_Å": ["Hf 0.00 0.00 -1.27", "O -1.03 1.03 -0.09", "O 1.03 -1.03 -0.09", "O 0.91 -0.91 2.77", "O -0.91 0.91 2.77", "O -1.42 -1.42 1.24", "O 1.42 1.42 1.24", "O -1.44 -1.44 -1.58", "O 1.44 1.44 -1.58", "O -0.88 0.88 -3.08", "O 0.88 -0.88 -3.08"]}, "Bader_charges_and_volumes_in_r²SCAN": "Hf +2.68 e and 9.6 Å³; the perfect host's Ge +2.61 e and 5.9 Å³; the perfect host's O -1.31 e and 11.0 Å³", "elastic_dipole_eV": {"r²SCAN": [33.5, 33.5, 20.9, 0.0, 0.0, 1.7], "HSE06": [34.6, 34.6, 22.2, 0.0, 0.0, 1.6], "PBEsol": [30.3, 30.3, 18.7, 0.0, 0.0, 1.9]}, "relaxation_volume_Å3": {"r²SCAN": 21.0, "HSE06": 21.5, "PBEsol": 20.8}, "relaxation_volume_with_the_Fermi_level_at_the_conduction_band_Å3": {"r²SCAN": -12.0, "HSE06": -12.3, "PBEsol": -12.2}}, "saddle": {"charge": -4, "net_spin_μB": 0, "structure_in_r²SCAN": {"point_group_within_0.1_Å": "1", "in_words": "One Hf has 6 O at 1.90 to 2.22 Å and 1 O at 2.43 Å, and lies 0.42 Å from a site of Ge, which in the perfect crystal has 6 neighbours at a mean 1.89 Å. One O has 1 Ge at 1.65 Å and 1 Ge at 1.83 Å, and lies 0.60 Å from a site of O, which in the perfect crystal has 3 neighbours at a mean 1.89 Å. One Ge lies between the sites, with 3 O at 1.65 to 1.81 Å. A site of Ge, which in the perfect crystal has 6 neighbours at a mean 1.89 Å, is empty, with 6 O at 1.90 to 2.06 Å from its middle. A site of Ge, which in the perfect crystal has 6 neighbours at a mean 1.89 Å, is empty, with 5 O at 1.82 to 2.01 Å and 1 O at 2.19 Å from its middle. The host's other largest moves are O by 0.35 Å and O by 0.32 Å.", "nearest_atoms_Å": ["O 0.10 -0.25 0.65", "Ge -1.16 0.09 -0.36", "Hf 2.36 0.60 0.35", "O -2.71 0.01 -1.12", "O -0.94 1.73 -1.10", "O -2.51 -0.08 1.75", "Ge 0.55 -1.50 1.91", "O 1.77 0.01 -1.36", "O 1.28 -2.24 -2.52", "O -0.88 1.83 1.89", "O -1.02 -2.65 -0.97", "O -0.60 -0.35 -2.41", "O 1.87 -0.13 2.14", "O -3.18 2.30 0.36", "O 1.23 2.31 0.39", "O 1.48 -2.17 0.55", "O 4.08 -0.55 0.40", "O 3.53 1.76 -1.09", "O 3.50 1.73 1.88"]}, "Bader_charges_and_volumes_in_r²SCAN": "Hf +2.69 e and 9.4 Å³; O -1.24 e and 10.8 Å³; Ge +2.45 e and 7.9 Å³", "elastic_dipole_eV": {"r²SCAN": [36.6, 29.8, 34.8, -8.0, 10.3, -8.6], "HSE06": [37.8, 31.7, 36.9, -8.3, 10.2, -8.6], "PBEsol": [32.7, 25.9, 30.0, -7.2, 9.8, -8.1]}, "relaxation_volume_Å3": {"r²SCAN": 22.3, "HSE06": 23.0, "PBEsol": 21.3}, "relaxation_volume_with_the_Fermi_level_at_the_conduction_band_Å3": {"r²SCAN": -10.7, "HSE06": -10.8, "PBEsol": -11.6}}, "hop": {"largest_moves_between_its_ends": "Ge by (0.9, -1.6, -1.3) Å", "barrier_eV": {"r²SCAN": 3.32, "HSE06": 3.37, "PBEsol": 3.08}, "migration_dipole_eV": {"r²SCAN": [3.2, -3.6, 14.0, -8.0, 10.3, -8.6], "HSE06": [3.3, -2.8, 14.7, -8.3, 10.2, -8.6], "PBEsol": [2.4, -4.4, 11.4, -7.2, 9.8, -8.1]}, "migration_volume_Å3": {"r²SCAN": 1.4, "HSE06": 1.5, "PBEsol": 0.6}, "slopes_of_the_barrier": {"meV_per_%_of_biaxial_strain": {"(0 0 1)": {"r²SCAN": 89, "HSE06": 85, "PBEsol": 91}}, "meV_per_%_of_strain_under_uniaxial_stress": {"[1 0 0]": {"r²SCAN": -27, "HSE06": -21, "PBEsol": -29}, "[0 1 0]": {"r²SCAN": 74, "HSE06": 68, "PBEsol": 74}}}, "classical_rates_with_an_assumed_prefactor_of_1e13_per_s": {"at_400_°C": {"log10_of_hops_per_s": {"r²SCAN": -11.8, "HSE06": -12.2, "PBEsol": -10.0}, "factor_at_1_GPa_of_pressure": {"r²SCAN": 0.86, "HSE06": 0.85, "PBEsol": 0.94}, "range_of_the_methods_in_decades": 2.2}}}, "agreement_of_the_methods": "Each of the defect's volumes and slopes has 3 methods. Of the 8 that aren't close to zero, they agree on every sign, and their range is a median 8% of the largest size.", "series_in_r²SCAN": {"hydrostatic_pressure": {"volume_change_%": [-1.5, 0.0, 1.5], "pressure_GPa": [3.79, 0.0, -3.44], "lowest_form": {"mean_distance_from_Hf_to_its_4_nearest_O_Å": [1.957, 1.967, 1.977], "mean_distance_from_an_empty_site_of_Ge_to_its_neighbours_Å": [1.975, 1.998, 2.02]}, "saddle": {"mean_distance_from_Hf_to_its_4_nearest_O_Å": [1.996, 2.003, 2.011], "mean_distance_from_an_empty_site_of_Ge_to_its_neighbours_less_any_that_has_left_its_site_Å": [1.966, 1.983, 1.999]}, "barrier_eV": [3.339, 3.317, 3.278]}, "biaxial_strain_on_(0 0 1)": {"strain_%": [-2.0, -1.0, 0.0, 1.0, 2.0], "stress_GPa": [-8.91, -4.21, 0.0, 3.72, 6.98], "volume_change_per_unit_strain": 1.39, "lowest_form": {"mean_distance_from_Hf_to_its_4_nearest_O_Å": [1.945, 1.956, 1.967, 1.979, 1.991], "mean_distance_from_an_empty_site_of_Ge_to_its_neighbours_Å": [1.956, 1.978, 1.998, 2.017, 2.035]}, "saddle": {"mean_distance_from_Hf_to_its_4_nearest_O_Å": [1.99, 1.996, 2.003, 2.01, 2.017], "mean_distance_from_an_empty_site_of_Ge_to_its_neighbours_less_any_that_has_left_its_site_Å": [1.961, 1.972, 1.983, 1.993, 2.002]}, "barrier_eV": [3.085, 3.215, 3.317, 3.394, 3.443]}, "uniaxial_stress_along_[1 0 0]_unless_another_is_named": {"strain_%": [-1.0, 0.0, 1.0], "stress_GPa": [-2.09, 0.0, 2.06], "volume_change_per_unit_strain": 0.37, "lowest_form": {"mean_distance_from_Hf_to_its_4_nearest_O_Å": [1.964, 1.967, 1.97], "mean_distance_from_an_empty_site_of_Ge_to_its_neighbours_Å": [1.993, 1.998, 2.003]}, "saddle": {"direction": ["[0 1 0]", null, "[1 0 0]"], "mean_distance_from_Hf_to_its_4_nearest_O_Å": [2.002, 2.003, 2.005], "mean_distance_from_an_empty_site_of_Ge_to_its_neighbours_less_any_that_has_left_its_site_Å": [1.98, 1.983, 1.986]}, "barrier_eV": [3.24, 3.317, 3.292]}}, "run_times": ["r²SCAN relaxation and search for lower states of the perfect supercell, in the DFT code (144 atoms): 155 s on 8 vCPUs (Intel Xeon).", "r²SCAN relaxation and search for lower states, in the DFT code (143 atoms): 279 s on 8 vCPUs (Intel Xeon).", "r²SCAN relaxations and searches for lower states under strain of the perfect supercell, in the DFT code, 4 runs (144 atoms): 183 to 333 s each on 8 vCPUs (AMD EPYC).", "r²SCAN relaxations and searches for lower states under strain, in the DFT code (143 atoms): 2,996 s on 8 vCPUs (Intel Xeon).", "r²SCAN saddle search and search for lower states, in the DFT code (143 atoms): 944 s on 8 vCPUs (Intel Xeon).", "r²SCAN saddle searches and searches for lower states under strain, in the DFT code (143 atoms): 1,792 s on 8 vCPUs (AMD EPYC).", "HSE06 relaxation and search for lower states of the perfect supercell, in the DFT code (144 atoms): 21 s on one H200.", "HSE06 relaxation and search for lower states, in the DFT code (143 atoms): 28 s on one H100.", "HSE06 saddle search and search for lower states, in the DFT code (143 atoms): 30 s on one H100.", "PBEsol relaxation and search for lower states of the perfect supercell, in the DFT code (144 atoms): 51 s on 8 vCPUs (AMD EPYC).", "PBEsol relaxation and search for lower states, in the DFT code (143 atoms): 92 s on 8 vCPUs (AMD EPYC 9755).", "PBEsol saddle search and search for lower states, in the DFT code (143 atoms): 108 s on 8 vCPUs (AMD EPYC 9755)."]}